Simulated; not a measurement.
{"formula": "RbK2CdCl5", "space_group": "Immm", "property": "band gap", "method": {"name": "HSE06, without phonons or spin–orbit coupling, but for the values that name the coupling", "program": "dft"}, "notes": ["Coordinates of k are in the reciprocal axes of the conventional cell."], "values": {"band_gap_eV": 5.03, "gap_type": "indirect, but nearly direct", "valence_top_at": "zone-boundary point k = (0, 0, 1)", "conduction_bottom_at": "Γ", "least_direct_gap_eV": 5.05, "least_direct_gap_at": "Γ", "band_gap_with_spin_orbit_eV": 5.03}, "structure": {"cell": {"a": 5.036, "b": 7.315, "c": 14.782}, "sites": [["Rb", "2a", 0, 0, 0], ["K", "4j", 0.5, 0, 0.2941], ["Cd", "2c", 0.5, 0.5, 0], ["Cl", "2d", 0.5, 0, 0.5], ["Cl", "8l", 0, 0.2486, 0.3712]], "relaxed_in": "r²SCAN+rVV10", "starting_structure": "a calculated one from the Alexandria database"}, "ground_state": {"method": "r²SCAN+rVV10", "program": "dft", "energy_above_hull_meV_per_atom": 38, "band_gap_eV": 4.25, "magnetic_order": "none"}, "notes_on_the_results": {"notes": ["Spin–orbit coupling doesn't change the gap in r²SCAN on this structure, and so is taken not to change HSE06's."], "on_the_method": {"known_error": "In our tests on ten ionic halides to which it gave 4 to 6 eV, HSE06 was 1.1 to 2.6 eV narrower than the measured band gap."}}, "run_times": {"this_property": ["HSE06 single point with band energies (9 atoms, 32 k-points, bands at 2 k-points): 13 s on 16 vCPUs (Intel Xeon).", "r²SCAN single point, 2 runs (9 atoms): 5 s (48 k-points) and 7 s (135 k-points) on 4 vCPUs (Intel Xeon).", "r²SCAN single point with band energies, 2 runs (9 atoms, 48 k-points): 9 s (bands at 43 k-points) and 11 s (bands at 8 k-points) on 4 vCPUs (Intel Xeon).", "r²SCAN+SOC single point with band energies (9 atoms, 48 k-points, with a search for the band edges over many further k-points): 11 s on 16 vCPUs (Intel Xeon).", "Together these used 8.5 vCPU-minutes.", "Of these, the runs added for a study of the band edges with spin–orbit coupling (methods run: r²SCAN, r²SCAN+SOC) used 5.1 vCPU-minutes.", "A calculation may also rest on runs that weren't added for it."]}}